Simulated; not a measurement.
{"formula": "LaCoZn", "space_group": "C2/m", "property": "electric field gradients and quadrupole couplings", "method": {"name": "r²SCAN", "program": "dft", "known_error": "In our tests on 74 crystals, none a known magnet or with a U, 83 quadrupole couplings lay typically 10% from the measured ones, but small ones can be far off, and in four salts with nearly degenerate d orbitals Fe's Mössbauer splittings were mostly 1.6 to 3 times too large."}, "notes": ["The gradients are for atoms at rest. Vzz is the tensor's principal value of largest size. A coupling is the size of eQVzz/h, for the isotope's tabulated quadrupole moment Q (Stone, IAEA, INDC(NDS)-0833, 2021).", "The gradients are those of the magnetic state, whose order, uneven filling of the orbitals or slight distortion can give a site a gradient or an asymmetry that the structure's symmetry forbids. Where it makes a site's atoms differ, the largest is given. An NQR line leaves out the hyperfine field of that order, which would split it.", "The remaining notes are on the crystal's structure and ground state.", "r²SCAN puts the magnetic metals Cr, Fe and Co too low in energy beside many of their compounds, so one that has been made can seem unstable, most of all where that element is among its competing phases.", "r²SCAN can give a metal moments that are too large, or that the real one lacks, and can choose the wrong order."], "caution": "Some of these results are doubtful; see the notes after them.", "structure": {"cell": {"a": 12.067, "b": 4.14, "c": 5.135, "beta": 104.19}, "sites": [["La", "4i", 0.115, 0, 0.314], ["Co", "4i", 0.2154, 0, 0.9116], ["Zn", "4i", 0.4066, 0, 0.2197]], "relaxed_in": "r²SCAN", "starting_structure": "a calculated one from the Open Quantum Materials Database"}, "values": {"sites": {"La": {"Vzz_1e21_V_per_m2": 3.98, "asymmetry": 0.13, "isotope": "139La", "quadrupole_coupling_size_MHz": 19.8, "highest_NQR_line_MHz": 4.24}, "Co": {"Vzz_1e21_V_per_m2": 4.96, "asymmetry": 0.39, "Vzz_axis": "at 88° to its shortest bond (to Co)", "isotope": "59Co", "quadrupole_coupling_size_MHz": 50.4, "highest_NQR_line_MHz": 10.6}, "Zn": {"Vzz_1e21_V_per_m2": 5.16, "asymmetry": 0.15, "isotope": "67Zn", "quadrupole_coupling_size_MHz": 15.2, "highest_NQR_line_MHz": 4.54}}}, "ground_state": {"method": "r²SCAN", "program": "dft", "energy_above_hull_meV_per_atom": 61, "magnetic_order": "antiferromagnetic"}, "notes_on_the_results": {"notes": ["By Löwdin's projections, Co's d orbitals hold 7.92 electrons, and dxy + dx²−y² − (dxz + dyz)/2 − dz² is −0.10, with z along the axis of Vzz. These counts move charge from anions to cations, so they compare only between sites with like neighbours, and to about 0.03 electron. A positive imbalance makes Vzz more positive, but uneven p orbitals, which aren't counted, often outweigh it.", "At La and Zn, a coarser mesh of k-points may change the gradient by up to a quarter, or by 0.04 × 10²¹ V/m² where it is small."]}, "run_times": {"this_property": ["r²SCAN single point with electric field gradients, 2 runs (12 atoms, spin-polarised): 57 s (384 k-points) and 1.7 min (768 k-points) on 16 vCPUs (AMD EPYC).", "r²SCAN single point (12 atoms, 384 k-points, spin-polarised): 94 s on 16 vCPUs (AMD EPYC).", "Together these used 68 vCPU-minutes."]}}